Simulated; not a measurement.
{"formula": "Zr3Rh2Pd", "space_group": "Cmmm", "property": "Bader charges", "method": {"name": "r²SCAN, with Bader's analysis of the density", "program": "our DFT code", "known_error": "In our tests on over 100 crystals, our DFT code's and VASP's mean charges of an element differed by 0.01 e in the median, and by about 0.3 e at most, in perchlorates, where our DFT code's match a calculation with all the electrons."}, "notes": ["A Bader charge is not an oxidation state: in a salt it's usually smaller, and in an alloy it also counts how the atoms share the space.", "Our own script averages the atoms' charges, and gives any maximum of the density on a bond between two like atoms of a non-metal or metalloid to those atoms.", "Electrons between the atoms, as in an electride, count as an atom's unless the density has a maximum there."], "values": {"mean_charges_e": {"Zr": 1.55, "Rh": -1.63, "Pd": -1.38}, "mean_basin_volumes_Å3": {"Zr": 13.9, "Rh": 22.3, "Pd": 21.5}}, "structure": {"cell": {"a": 4.741, "b": 14.196, "c": 3.2}, "sites": [["Zr", "2a", 0, 0, 0], ["Zr", "4i", 0, 0.3288, 0], ["Rh", "4j", 0, 0.1621, 0.5], ["Pd", "2c", 0.5, 0, 0.5]], "relaxed_in": "r²SCAN", "starting_structure": "a calculated one from the Alexandria database"}, "ground_state": {"method": "r²SCAN", "program": "our DFT code", "energy_above_hull_meV_per_atom": 86, "magnetic_order": "none"}, "run_times": {"this_property": ["Our DFT code, r²SCAN single point with Bader charges (6 atoms, 864 k-points): 35 s on 4 vCPUs (Intel Xeon)."]}}